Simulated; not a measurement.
{"formula": "CsH3PO3F", "space_group": "P2_1/c", "property": "dielectric response", "method": {"name": "r²SCAN perturbation theory for the field, and r²SCAN+rVV10 finite displacements for the vibrations, at 0 K", "program": "dft"}, "notes": ["Any group that turns in the real crystal, and would add to the static permittivity, is held here in one orientation.", "The indices and the reflectance, at normal incidence, hold well below the gap and above the vibrations, and the polarisability is by Clausius and Mossotti's relation. A single permittivity is a mean over directions, and the single index and the reflectance follow from the mean electronic permittivity. The principal indices are listed lowest first, and the birefringence is their spread.", "Tensors have x along a and y in the plane of a and b, and a Born tensor is that of the atom at its site's listed position, with a row for each direction of the field. An element's sites are numbered in the structure's order.", "The listed frequencies are harmonic, at Γ and transverse, with each degenerate set given once. Stability away from Γ wasn't calculated.", "The remaining notes are on the crystal's structure and ground state.", "The gap in r²SCAN+rVV10 is typically 20 to 30% too narrow, by our tests."], "caution": "Some of these results are doubtful; see the notes after them.", "values": {"static_permittivity": 5.36, "electronic_permittivity": 2.33, "ionic_permittivity": 3.03, "refractive_index": 1.53, "principal_refractive_indices": [1.507, 1.524, 1.549], "birefringence": 0.042, "reflectance_below_the_gap": 0.043, "electronic_polarisability_Å3_per_formula_unit": 8.81, "static_permittivity_tensor": [[4.5, 0, 0.32], [0, 5.47, 0], [0.32, 0, 6.11]], "electronic_permittivity_tensor": [[2.3, 0, 0.05], [0, 2.32, 0], [0.05, 0, 2.38]], "born_charges_e": [{"site": "Cs", "mean": 1.35, "tensor": [[1.38, 0.05, 0.01], [0.04, 1.38, 0.04], [0.02, 0, 1.3]]}, {"site": "H1", "mean": -0.24, "tensor": [[-0.2, -0.04, 0.02], [-0.04, -0.23, 0.04], [0.02, 0.02, -0.28]]}, {"site": "H2", "mean": 0.98, "tensor": [[0.41, 0.12, -0.12], [0.27, 1.26, -0.75], [-0.32, -1.0, 1.27]]}, {"site": "H3", "mean": 0.83, "tensor": [[0.62, 0.22, 0.62], [0.28, 0.53, 0.59], [0.5, 0.33, 1.36]]}, {"site": "P", "mean": 2.71, "tensor": [[2.72, -0.15, 0.42], [-0.32, 2.83, 0.41], [0.56, 0.4, 2.59]]}, {"site": "O1", "mean": -1.55, "tensor": [[-1.14, 0, -0.36], [0.07, -1.36, -0.51], [-0.3, -0.54, -2.14]]}, {"site": "O2", "mean": -1.47, "tensor": [[-1.06, -0.01, -0.32], [0.05, -1.95, -0.56], [-0.23, -0.53, -1.42]]}, {"site": "O3", "mean": -1.52, "tensor": [[-1.93, -0.24, -0.29], [-0.38, -1.21, -0.22], [-0.39, -0.1, -1.42]]}, {"site": "F", "mean": -1.1, "tensor": [[-0.8, -0.08, 0.02], [-0.15, -1.25, 0.41], [0.14, 0.57, -1.25]]}], "infrared_active_frequencies_cm-1": [29, 32, 50, 75, 76, 80, 92, 96, 102, 104, 114, 119, 122, 133, 138, 140, 152, 212, 218, 333, 399, 421, 429, 539, 541, 560, 566, 911, 915, 972, 986, 1017, 1025, 1027, 1030, 1047, 1059, 1131, 1142, 1150, 1155, 1207, 1214, 1284, 1290, 1990, 2098, 2447, 2448, 2622, 2752], "permittivity_that_each_adds": [0.0, 0.02, 0.01, 0.3, 0.12, 0.5, 0.32, 0.08, 0.01, 0.01, 0.07, 0.16, 0.11, 0.02, 0.07, 0.22, 0.03, 0.1, 0.08, 0.01, 0.01, 0.02, 0.01, 0.1, 0.0, 0.01, 0.08, 0.0, 0.04, 0.01, 0.0, 0.0, 0.02, 0.01, 0.0, 0.03, 0.09, 0.03, 0.01, 0.06, 0.01, 0.02, 0.0, 0.01, 0.01, 0.09, 0.07, 0.0, 0.0, 0.01, 0.04], "other_optical_frequencies_cm-1": [30, 42, 47, 52, 59, 60, 72, 75, 79, 83, 91, 102, 106, 112, 121, 123, 134, 140, 146, 148, 217, 221, 335, 398, 424, 429, 541, 558, 562, 565, 911, 915, 972, 986, 1016, 1027, 1028, 1030, 1047, 1095, 1140, 1142, 1148, 1162, 1219, 1221, 1282, 1295, 2005, 2007, 2447, 2448, 2622, 2812], "highest_polar_longitudinal_frequency_cm-1": 2832}, "structure": {"cell": {"a": 5.521, "b": 4.825, "c": 18.029, "beta": 91.04}, "sites": [["Cs", "4e", 0.2195, 0.1689, 0.4146], ["H", "4e", 0.1688, 0.0756, 0.2271], ["H", "4e", 0.2493, 0.5317, 0.5551], ["H", "4e", 0.3214, 0.5964, 0.2422], ["P", "4e", 0.2979, 0.2256, 0.1739], ["O", "4e", 0.183, 0.1756, 0.0981], ["O", "4e", 0.2451, 0.5394, 0.1924], ["O", "4e", 0.4363, 0.6578, 0.3179], ["F", "4e", 0.2854, 0.6917, 0.5182]], "relaxed_in": "r²SCAN+rVV10", "starting_structure": "a measured one from the Crystallography Open Database"}, "ground_state": {"method": "r²SCAN+rVV10", "program": "dft", "energy_above_hull_meV_per_atom": 8, "magnetic_order": "none"}, "notes_on_the_results": {"notes": ["Of the 3.03 that the ions add to the mean permittivity, 0.50 comes from the vibration at 80 cm⁻¹ (kinetic energy 40% O, 35% Cs and 20% P), 0.32 from that at 92 cm⁻¹ (39% O, 31% Cs, 15% P and 12% F) and 0.30 from that at 75 cm⁻¹ (47% O, 24% Cs and 21% P). The polar vibrations' mean frequency, weighted by what each adds and taken over inverse squares, is 110 cm⁻¹. That leaves out those under 75 cm⁻¹, which together add only 0.03.", "The lowest optical vibration's kinetic energy is 71% Cs, 11% F and 11% O, and the highest one's 93% H.", "A proton lies in a short hydrogen bond, which harmonic vibrations describe poorly.", "The structure's symmetry forbids piezoelectricity."], "on_the_method": {"known_error": "In our tests against measurements, in r²SCAN, electronic permittivities of main-group and closed-shell compounds were typically 4% too high (65 crystals), and static ones under 20 were 4% off (85, mostly measured at room temperature), but no tested crystal was molecular or hydrogen-bonded."}}, "run_times": {"this_property": ["r²SCAN+rVV10 finite-difference Γ-point phonons with their ground state (36 atoms, 24 k-points): 5.7 min on 16 vCPUs (Intel Xeon).", "r²SCAN DFPT permittivity and Born charges with their ground state (36 atoms, 24 k-points, further k-points of its own for the field's response): 16 s on 16 vCPUs (Intel Xeon).", "Together these used 95 vCPU-minutes."]}}